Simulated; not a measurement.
{"formula": "Cs2IF", "space_group": "P4/nmm", "property": "electric field gradients and quadrupole couplings", "method": {"name": "r²SCAN+rVV10", "program": "dft", "known_error": "In our tests on 74 crystals, 83 quadrupole couplings of various elements lay typically 10% from the measured ones, and within 25% four times in five, though small ones can be far off."}, "notes": ["The gradients are for atoms at rest. Vzz is the tensor's principal value of largest size. A coupling is the size of eQVzz/h, for the isotope's tabulated quadrupole moment Q (Stone, IAEA, INDC(NDS)-0833, 2021). A site's number counts its element's sites in the structure's order.", "Spin–orbit coupling is left out, which can move the gradients at and beside I. In our tests it moved some heavy elements' by next to nothing, and Bi's in Bi₂Se₃ by over half.", "The remaining notes are on the crystal's structure and ground state.", "The gap of a halide in r²SCAN+rVV10 is typically 25 to 35% too narrow, by our tests.", "With spin–orbit coupling a gap in r²SCAN+rVV10 is usually too narrow, so it needn't be nearer the real one than the gap without."], "structure": {"origin_choice": 2, "cell": {"a": 5.487, "c": 10.773}, "sites": [["Cs", "2a", 0.75, 0.25, 0], ["Cs", "2c", 0.25, 0.25, 0.3421], ["I", "2c", 0.25, 0.25, 0.7067], ["F", "2c", 0.25, 0.25, 0.0894]], "relaxed_in": "r²SCAN+rVV10", "starting_structure": "a calculated one from the Alexandria database"}, "values": {"sites": {"Cs1": {"Vzz_1e21_V_per_m2": 9.15, "asymmetry": 0.0, "isotope": "133Cs", "quadrupole_coupling_size_MHz": 0.759, "highest_NQR_line_MHz": 0.163}, "Cs2": {"Vzz_1e21_V_per_m2": -9.18, "asymmetry": 0.0, "isotope": "133Cs", "quadrupole_coupling_size_MHz": 0.761, "highest_NQR_line_MHz": 0.163}, "I": {"Vzz_1e21_V_per_m2": -1.61, "asymmetry": 0.0, "Vzz_axis": "along c (towards a neighbouring Cs)", "isotope": "127I", "quadrupole_coupling_size_MHz": 26.8, "highest_NQR_line_MHz": 8.04}, "F": {"Vzz_1e21_V_per_m2": -0.33, "asymmetry": 0.0}}}, "ground_state": {"method": "r²SCAN+rVV10", "program": "dft", "energy_above_hull_meV_per_atom": 13, "magnetic_order": "none"}, "notes_on_the_results": {"notes": ["By Löwdin's projections, I's p orbital along the axis of Vzz holds 1.79 electrons, and the two across it 1.79 each on average. These counts move charge from anions to cations, so they compare only between sites with like neighbours, and to about 0.03 electron. In our tests an imbalance of under 0.2 electron followed the gradient poorly."]}, "run_times": {"this_property": ["r²SCAN+rVV10 single point with electric field gradients (8 atoms, 128 k-points): 15 s on 4 vCPUs (Intel Xeon).", "r²SCAN+rVV10 single point (8 atoms, 128 k-points): 23 s on 4 vCPUs (Intel Xeon).", "Together these used 2.5 vCPU-minutes."]}}